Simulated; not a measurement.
{"series": "Ions by the loss of OiPr from Ga(OiPr)X, in the gas", "what_changes": "the ligand X", "about": "These values are gathered from the members' own records, and the series may have further members that aren't given here. A pair of members is compared in the methods that have both. The methods disagree on it if two put it in opposite orders, each by more than any stated margin, and it's otherwise too close to tell if one is within that margin. Signs are counted likewise. A percentage is null where the mean size is within the margin. Agreement between methods doesn't show that they're right.", "quantities": [{"quantity": "the threshold at 0 K of dissociative attachment, with the electron on what is lost, in eV", "methods_and_checks": ["A threshold is the least energy that an electron has to bring for the parts at rest, with no barrier or resonance calculated, and a negative one means that the step gives out energy. Single points in PySCF, in a triple-zeta basis with diffuse functions (quadruple zeta for CCSD(T)), on ωB97X-D3(BJ) structures, with a shared spin–orbit shift and, unless the value is vertical, zero-point energy. A member may never have been made. Each ion has the lowest form that any start reached. Other isomers weren't searched for, and may lie lower. Thresholds of attachment aren't checked against measurements."], "members": [{"member": "e⁻ + GaH(OiPr) → GaH + OiPr⁻ (X = H)", "ωB97M-V": 0.56, "PBE0-D3(BJ)": 0.72, "r²SCAN-D4": 0.82, "B2GP-PLYP-D3(BJ)": 0.73, "CCSD(T)": 0.61}, {"member": "e⁻ + GaMe(OiPr) → GaMe + OiPr⁻ (X = Me)", "ωB97M-V": 0.54, "PBE0-D3(BJ)": 0.68, "r²SCAN-D4": 0.77, "B2GP-PLYP-D3(BJ)": 0.69, "CCSD(T)": 0.6}, {"member": "e⁻ + GaCl(OiPr) → GaCl + OiPr⁻ (X = Cl)", "ωB97M-V": -0.28, "PBE0-D3(BJ)": -0.13, "r²SCAN-D4": -0.05, "B2GP-PLYP-D3(BJ)": -0.13, "CCSD(T)": -0.21}, {"member": "e⁻ + Ga(OiPr)2 → Ga(OiPr) + OiPr⁻ (X = OiPr, isopropoxo)", "ωB97M-V": -0.22, "PBE0-D3(BJ)": -0.07, "r²SCAN-D4": 0.01, "B2GP-PLYP-D3(BJ)": -0.1}], "agreement": {"margin": 0.05, "all methods": {"on_each_member's_sign": {"agree": 2, "disagree": 0, "too_close_to_tell": 2}, "on_each_pair's_order": {"agree": 4, "disagree": 0, "too_close_to_tell": 2}}, "PBE0-D3(BJ) against ωB97M-V": {"on_each_member's_sign": {"agree": 4, "disagree": 0}, "on_each_pair's_order": {"agree": 5, "disagree": 0, "too_close_to_tell": 1}, "mean_difference": 0.15, "mean_absolute_difference_as_percent_of_the_mean_size": 37.5, "mean_absolute_difference_in_changes_between_members_as_percent_of_their_mean_size": 1.8}, "r²SCAN-D4 against ωB97M-V": {"on_each_member's_sign": {"agree": 2, "disagree": 0, "too_close_to_tell": 2}, "on_each_pair's_order": {"agree": 5, "disagree": 0, "too_close_to_tell": 1}, "mean_difference": 0.237, "mean_absolute_difference_as_percent_of_the_mean_size": 59.4, "mean_absolute_difference_in_changes_between_members_as_percent_of_their_mean_size": 2.7}, "B2GP-PLYP-D3(BJ) against ωB97M-V": {"on_each_member's_sign": {"agree": 4, "disagree": 0}, "on_each_pair's_order": {"agree": 4, "disagree": 0, "too_close_to_tell": 2}, "mean_difference": 0.147, "mean_absolute_difference_as_percent_of_the_mean_size": 36.9, "mean_absolute_difference_in_changes_between_members_as_percent_of_their_mean_size": 4.6}, "CCSD(T) against ωB97M-V": {"on_each_member's_sign": {"agree": 3, "disagree": 0}, "on_each_pair's_order": {"agree": 2, "disagree": 0, "too_close_to_tell": 1}, "mean_difference": 0.06, "mean_absolute_difference_as_percent_of_the_mean_size": 13.0, "mean_absolute_difference_in_changes_between_members_as_percent_of_their_mean_size": 2.4}}}, {"quantity": "the threshold at 0 K of dissociative ionisation, in eV", "methods_and_checks": ["A threshold is the least energy that an electron has to bring for the parts at rest, with no barrier or resonance calculated, and a negative one means that the step gives out energy. Single points in PySCF, in a triple-zeta basis with diffuse functions (quadruple zeta for CCSD(T)), on ωB97X-D3(BJ) structures, with a shared spin–orbit shift and, unless the value is vertical, zero-point energy. A member may never have been made. Each ion has the lowest form that any start reached. Other isomers weren't searched for, and may lie lower. The check that follows covers only the members that are marked as within it. On 16 measured thresholds of dissociative ionisation (of halomethanes, three hydrides and three carbonyls), ωB97M-V is off by a mean of 0.25 eV (2.1%), which passes the limit of 3% that was set beforehand, as do its trends."], "members": [{"member": "e⁻ + GaH(OiPr) → GaH⁺ + OiPr + 2 e⁻ (X = H)", "ωB97M-V": 10.74, "PBE0-D3(BJ)": 10.7, "r²SCAN-D4": 10.83, "B2GP-PLYP-D3(BJ)": 10.86, "CCSD(T)": 10.93}, {"member": "e⁻ + GaMe(OiPr) → GaMe⁺ + OiPr + 2 e⁻ (X = Me)", "ωB97M-V": 10.09, "PBE0-D3(BJ)": 10.03, "r²SCAN-D4": 10.16, "B2GP-PLYP-D3(BJ)": 10.22, "CCSD(T)": 10.31}, {"member": "e⁻ + GaCl(OiPr) → GaCl⁺ + OiPr + 2 e⁻ (X = Cl)", "ωB97M-V": 11.37, "PBE0-D3(BJ)": 11.32, "r²SCAN-D4": 11.45, "B2GP-PLYP-D3(BJ)": 11.49, "CCSD(T)": 11.56}, {"member": "e⁻ + Ga(OiPr)2 → Ga(OiPr)⁺ + OiPr + 2 e⁻ (X = OiPr, isopropoxo)", "ωB97M-V": 10.35, "PBE0-D3(BJ)": 10.21, "r²SCAN-D4": 10.3, "B2GP-PLYP-D3(BJ)": 10.55}], "agreement": {"margin": 0.05, "all methods": {"on_each_member's_sign": {"agree": 4, "disagree": 0}, "on_each_pair's_order": {"agree": 6, "disagree": 0}}, "PBE0-D3(BJ) against ωB97M-V": {"on_each_member's_sign": {"agree": 4, "disagree": 0}, "on_each_pair's_order": {"agree": 6, "disagree": 0}, "mean_difference": -0.0725, "mean_absolute_difference_as_percent_of_the_mean_size": 0.7, "mean_absolute_difference_in_changes_between_members_as_percent_of_their_mean_size": 7.3}, "r²SCAN-D4 against ωB97M-V": {"on_each_member's_sign": {"agree": 4, "disagree": 0}, "on_each_pair's_order": {"agree": 6, "disagree": 0}, "mean_difference": 0.0475, "mean_absolute_difference_as_percent_of_the_mean_size": 0.7, "mean_absolute_difference_in_changes_between_members_as_percent_of_their_mean_size": 10.2}, "B2GP-PLYP-D3(BJ) against ωB97M-V": {"on_each_member's_sign": {"agree": 4, "disagree": 0}, "on_each_pair's_order": {"agree": 6, "disagree": 0}, "mean_difference": 0.143, "mean_absolute_difference_as_percent_of_the_mean_size": 1.3, "mean_absolute_difference_in_changes_between_members_as_percent_of_their_mean_size": 5.9}, "CCSD(T) against ωB97M-V": {"on_each_member's_sign": {"agree": 3, "disagree": 0}, "on_each_pair's_order": {"agree": 3, "disagree": 0}, "mean_difference": 0.2, "mean_absolute_difference_as_percent_of_the_mean_size": 1.9, "mean_absolute_difference_in_changes_between_members_as_percent_of_their_mean_size": 2.3}}}, {"quantity": "the threshold at 0 K of dissociative attachment, with the electron on what remains, in eV", "methods_and_checks": ["A threshold is the least energy that an electron has to bring for the parts at rest, with no barrier or resonance calculated, and a negative one means that the step gives out energy. Single points in PySCF, in a triple-zeta basis with diffuse functions (quadruple zeta for CCSD(T)), on ωB97X-D3(BJ) structures, with a shared spin–orbit shift and, unless the value is vertical, zero-point energy. A member may never have been made. Each ion has the lowest form that any start reached. Other isomers weren't searched for, and may lie lower. Thresholds of attachment aren't checked against measurements."], "members": [{"member": "e⁻ + GaH(OiPr) → GaH⁻ + OiPr (X = H)", "ωB97M-V": 2.24, "PBE0-D3(BJ)": 2.14, "r²SCAN-D4": 2.19, "B2GP-PLYP-D3(BJ)": 2.44, "CCSD(T)": 2.33}, {"member": "e⁻ + GaCl(OiPr) → GaCl⁻ + OiPr (X = Cl)", "ωB97M-V": 1.29, "PBE0-D3(BJ)": 1.23, "r²SCAN-D4": 1.3, "B2GP-PLYP-D3(BJ)": 1.48, "CCSD(T)": 1.43}], "agreement": {"margin": 0.05, "all methods": {"on_each_member's_sign": {"agree": 2, "disagree": 0}, "on_each_pair's_order": {"agree": 1, "disagree": 0}}, "PBE0-D3(BJ) against ωB97M-V": {"on_each_member's_sign": {"agree": 2, "disagree": 0}, "on_each_pair's_order": {"agree": 1, "disagree": 0}, "mean_difference": -0.08, "mean_absolute_difference_as_percent_of_the_mean_size": 4.5, "mean_absolute_difference_in_changes_between_members_as_percent_of_their_mean_size": 4.2}, "r²SCAN-D4 against ωB97M-V": {"on_each_member's_sign": {"agree": 2, "disagree": 0}, "on_each_pair's_order": {"agree": 1, "disagree": 0}, "mean_difference": -0.02, "mean_absolute_difference_as_percent_of_the_mean_size": 1.7, "mean_absolute_difference_in_changes_between_members_as_percent_of_their_mean_size": 6.3}, "B2GP-PLYP-D3(BJ) against ωB97M-V": {"on_each_member's_sign": {"agree": 2, "disagree": 0}, "on_each_pair's_order": {"agree": 1, "disagree": 0}, "mean_difference": 0.195, "mean_absolute_difference_as_percent_of_the_mean_size": 11.0, "mean_absolute_difference_in_changes_between_members_as_percent_of_their_mean_size": 1.1}, "CCSD(T) against ωB97M-V": {"on_each_member's_sign": {"agree": 2, "disagree": 0}, "on_each_pair's_order": {"agree": 1, "disagree": 0}, "mean_difference": 0.115, "mean_absolute_difference_as_percent_of_the_mean_size": 6.5, "mean_absolute_difference_in_changes_between_members_as_percent_of_their_mean_size": 5.3}}}]}